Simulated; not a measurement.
{"formula": "Ag10Si3S11", "space_group": "P-1", "property": "point defect", "of": {"defect": "interstitial Ag"}, "method": {"name": "r²SCAN supercell at one k-point, searched from several starting structures in PBEsol, corrected for its size, and set against HSE06's band edges", "program": "VASP 6.6.1, with our DFT code for the band edges and the permittivity, and pydefect 0.10.1 for the correction"}, "notes": ["Charges from +3 to −1 were calculated, in a supercell of 96 atoms whose images lie 12.8 Å apart. There, at one mean-value k-point, away from Γ, VASP relaxed nine defect structures with PBEsol, and then, with r²SCAN, the best at each charge that the defect held. A relaxation stops, often at its first step in the second functional, once it is predicted to gain under 4 meV more in the first or 8 meV in the second, and that gain is counted. One that runs out of steps may have up to 50 meV left. The size correction (after Kumagai and Oba) uses a static permittivity of 11.3 to 14.7 by axis.", "Where Ag has a partly filled d or f shell, its levels are less sure, since r²SCAN misplaces such a shell.", "Only its likeliest places were calculated, so a lower one may have been missed. Only the nearest neighbours are listed, so longer bonds may be left out.", "The remaining notes are on the crystal's structure and ground state.", "r²SCAN puts Cu's and Ag's filled d levels too high, so such a compound's gap is typically 0.6 to 1.1 eV too narrow, and can close."], "caution": "The crystal's structure or ground state is in some doubt; see the notes after the results.", "structure": {"cell": {"a": 6.433, "b": 12.389, "c": 13.569, "alpha": 68.7, "beta": 80.06, "gamma": 79.15}, "sites": [["Ag", "2i", 0.0087, 0.2668, 0.3129], ["Ag", "2i", 0.0588, 0.687, 0.4706], ["Ag", "2i", 0.1143, 0.9625, 0.6534], ["Ag", "2i", 0.2051, 0.5852, 0.0357], ["Ag", "2i", 0.2349, 0.4007, 0.8316], ["Ag", "2i", 0.2864, 0.8375, 0.1225], ["Ag", "2i", 0.2851, 0.3615, 0.6297], ["Ag", "2i", 0.3278, 0.0234, 0.9009], ["Ag", "2i", 0.3916, 0.9674, 0.2989], ["Ag", "2i", 0.3367, 0.7308, 0.8108], ["Si", "2i", 0.1938, 0.1793, 0.0639], ["Si", "2i", 0.3024, 0.5137, 0.3021], ["Si", "2i", 0.4845, 0.2094, 0.4604], ["S", "2i", 0.0168, 0.5258, 0.6647], ["S", "2i", 0.0312, 0.3285, 0.1049], ["S", "2i", 0.1053, 0.0175, 0.1782], ["S", "2i", 0.1111, 0.2021, 0.911], ["S", "2i", 0.1945, 0.8639, 0.5141], ["S", "2i", 0.285, 0.1564, 0.609], ["S", "2i", 0.3232, 0.6796, 0.3084], ["S", "2i", 0.3954, 0.1718, 0.3365], ["S", "2i", 0.4704, 0.4962, 0.1577], ["S", "2i", 0.4705, 0.8186, 0.9456], ["S", "2i", 0.4819, 0.3963, 0.4295]], "relaxed_in": "r²SCAN", "starting_structure": "a calculated one from the Materials Project"}, "values": {"host_band_gap_eV": 2.01, "stable_charges": [1, 0], "transition_levels": [{"charges": "+1/0", "above_valence_band_eV": 1.99, "below_conduction_band_eV": 0.02, "kind": "shallow donor"}], "formation_energy_with_fermi_level_at_valence_band_top_eV": {"+1": -0.36, "0": 1.62}, "formation_energy_with_fermi_level_in_mid_gap_eV": 0.64, "growth_for_these_energies": {"favours_the_defect": "most", "chemical_potentials_from_elements_at_0_K_eV": {"Ag": 0.0}, "in_equilibrium_with": ["elemental Ag"]}, "opposite_growth": {"chemical_potentials_from_elements_at_0_K_eV": {"Ag": -0.28}, "in_equilibrium_with": ["elemental S", "solid SiS₂ from the Materials Project"], "adds_to_formation_energy_eV": 0.28}}, "ground_state": {"method": "r²SCAN", "program": "our DFT code", "energy_above_hull_meV_per_atom": 0, "magnetic_order": "none"}, "notes_on_the_results": {"notes": ["Aligned by the mean electrostatic potential, HSE06's valence-band top lies 0.48 eV below r²SCAN's, and its conduction-band bottom 0.15 eV above r²SCAN's, whose gap is 1.38 eV with the supercell's settings. Unless it is said below, a deep level stays put while those edges move, so its depth changes by that edge's shift.", "The level (+1/0) is shallow: no deeper state of its electron was found by a search that began in PBEsol, and a hydrogen-like model with a calculated band mass of 0.3 free-electron masses binds it by roughly 0.025 eV.", "At a charge of +1, it has 4 S at 2.56 to 2.75 Å and 3 Ag at 2.95 to 2.99 Å, and one Ag atom has moved 0.8 Å away from it.", "With the Fermi level less than 0.36 eV above the valence-band top its energy is below zero, so it would form until it had pushed the Fermi level back.", "The remaining notes are on the crystal's structure and ground state.", "The crystal's relaxation moved far from the starting structure."], "on_the_method": {"known_error": "This sort of defect wasn't checked systematically, but donors' levels deeper than 0.1 eV were 0.4 eV from measured ones on average, and anion vacancies' 0.6 eV; formation energies were 0.5 eV off for Schottky and Frenkel pairs, nearly all in halides, and a like calculation of neutral oxygen vacancies was 0.8 eV off."}}, "run_times": {"this_property": ["Our DFT code, r²SCAN single point (48 atoms, 12 k-points): 7 s on 16 vCPUs (AMD EPYC).", "Our DFT code, HSE06 single point with band energies (48 atoms, 6 k-points, bands at 1 k-point): 4.8 min on 32 vCPUs (Intel Xeon).", "Our DFT code, r²SCAN single point with band energies (48 atoms, 30 k-points, bands at 4 k-points): 61 s on 16 vCPUs (Intel Xeon).", "Our DFT code, r²SCAN DFPT Γ-point phonons, permittivity and Born charges with their ground state (48 atoms, 24 k-points, further k-points of its own for the field's response): 38 min on 16 vCPUs (Intel Xeon).", "Our DFT code, r²SCAN DFPT Γ-point phonons with their ground state (48 atoms, 72 k-points): 70 min on 16 vCPUs (Intel Xeon).", "pydefect, finite-size charge corrections, 9 runs: 2 to 4 s each on 4 vCPUs (Intel Xeon), summing to 24 s.", "Its runs, timed or not, include those on the perfect crystal, and any on an element, but not those behind its hull of competing phases."]}}